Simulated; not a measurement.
{"formula": "EuCuSF", "space_group": "P4/nmm", "property": "dielectric response", "method": {"name": "r²SCAN finite displacements for the vibrations and the Born charges, by forces and Berry phases, and HSE06 perturbation theory for the electronic permittivity, at 0 K, in its magnetic order", "program": "dft", "known_error": "In our tests of this method on magnetic insulators in which HSE06 gave a value, most of them with a U, the electronic permittivity was typically 5% from the measured one (12 crystals, whose mean errors reached 10%), and the static one typically 7% (15, many measured at room temperature, whose mean errors reached 21%)."}, "notes": ["Perturbation theory here doesn't take r²SCAN with spin, so the electronic permittivity is HSE06's, on the same structure. In our tests HSE06's electronic permittivity was 5% below the measured one in MnO, but 20 and 51% above it in two compounds of Eu.", "The indices and the reflectance, at normal incidence, hold well below the gap and above the vibrations, and the polarisability is by Clausius and Mossotti's relation. A single permittivity is a mean over directions, and the single index and the reflectance follow from the mean electronic permittivity. The principal indices are listed lowest first, and the birefringence is their spread.", "Tensors have x along a and y in the plane of a and b, and a Born tensor is that of the atom at its site's listed position, with a row for each direction of the field.", "The listed frequencies are harmonic, at Γ and transverse, with each degenerate set given once. Stability away from Γ wasn't calculated.", "The remaining notes are on the crystal's structure and ground state.", "r²SCAN can make the volume of a compound of divalent Eu 5% too small.", "r²SCAN puts europium's filled 4f states too high, so the real gap may be much wider than r²SCAN's.", "r²SCAN can choose the wrong magnetic order, or give one to a crystal that really has none."], "caution": "Some of these results are doubtful; see the notes after them.", "values": {"static_permittivity": 13.2, "electronic_permittivity": 5.21, "ionic_permittivity": 7.99, "refractive_index": 2.28, "principal_refractive_indices": [2.093, 2.371, 2.371], "birefringence": 0.278, "reflectance_below_the_gap": 0.153, "electronic_polarisability_Å3_per_formula_unit": 9.11, "static_permittivity_tensor": [[13.3, 0, 0], [0, 13.3, 0], [0, 0, 13.0]], "electronic_permittivity_tensor": [[5.62, 0, 0], [0, 5.62, 0], [0, 0, 4.38]], "born_charges_e": [{"site": "Eu", "mean": 2.9, "tensor": [[2.63, 0, 0], [0, 2.63, 0], [0, 0, 3.42]]}, {"site": "Cu", "mean": 0.79, "tensor": [[1.0, 0, 0], [0, 1.0, 0], [0, 0, 0.39]]}, {"site": "S", "mean": -1.95, "tensor": [[-2.27, 0, 0], [0, -2.27, 0], [0, 0, -1.3]]}, {"site": "F", "mean": -1.74, "tensor": [[-1.36, 0, 0], [0, -1.36, 0], [0, 0, -2.51]]}], "infrared_active_frequencies_cm-1": [66, 105, 162, 168, 226, 315], "permittivity_that_each_adds": [0.08, 0.42, 3.96, 1.84, 1.09, 0.6], "other_optical_frequencies_cm-1": [74, 91, 96, 143, 232, 243, 271, 323], "highest_polar_longitudinal_frequency_cm-1": 397}, "structure": {"origin_choice": 2, "cell": {"a": 3.897, "c": 8.602}, "sites": [["Eu", "2c", 0.25, 0.25, 0.3249], ["Cu", "2a", 0.75, 0.25, 0], ["S", "2c", 0.25, 0.25, 0.8359], ["F", "2b", 0.75, 0.25, 0.5]], "relaxed_in": "r²SCAN", "starting_structure": "a calculated one from the Materials Project"}, "ground_state": {"method": "r²SCAN", "program": "dft", "energy_above_hull_meV_per_atom": 61, "magnetic_order": "ferromagnetic", "kind_of_order_is_decided_in_this_method": false}, "notes_on_the_results": {"notes": ["Of the 7.99 that the ions add to the mean permittivity, 3.96 comes from the vibration at 162 cm⁻¹ (kinetic energy 87% S), 1.84 from that at 168 cm⁻¹ (65% S, 20% Cu and 11% F) and 1.09 from that at 226 cm⁻¹ (90% F). The lowest vibration that adds 0.1 or more is at 105 cm⁻¹ (55% Cu and 34% Eu), and adds 0.42. The polar vibrations' mean frequency, weighted by what each adds and taken over inverse squares, is 168 cm⁻¹. That leaves out those under 105 cm⁻¹, which together add only 0.08.", "The lowest optical vibration's kinetic energy is 71% Cu and 26% Eu, and the highest one's 99% F.", "Where the gap without exact exchange is narrow or closed, as it is here, HSE06's electronic permittivity can be far off.", "The structure's symmetry forbids piezoelectricity.", "For comparison, the crystal was relaxed again and calculated wholly in PBEsol, with a U of 8.8 eV on Eu. Its volume there is 1.2% smaller. Its gap on the k-mesh is then 1.43 eV. That gives a mean electronic permittivity of 6.11 and a static one of 14.0, with the lowest vibration at 72 cm⁻¹. That relaxation, and any run in PBEsol with phonons or Berry phases, count in this record's times, but not in its values.", "The remaining notes are on the crystal's structure and ground state.", "Going by its formulas, the lowest mixture of competing phases holds more trivalent Eu than the crystal does. r²SCAN binds that ion too weakly, and so puts the crystal too low against that mixture.", "The magnetic order is undecided, since the lowest states are too close to rank with confidence.", "The gap depends on the order: in r²SCAN and on the same k-points, another state, with opposed spins and no net moment, has a gap that is 0.15 eV wider."]}, "run_times": {"this_property": ["r²SCAN finite-difference Γ-point phonons with their ground state (8 atoms, 294 k-points, spin-polarised): 2.3 min on 16 vCPUs (Intel Xeon).", "r²SCAN single point with Berry-phase polarisation, 7 runs (8 atoms, 500 k-points, spin-polarised): 31 s to 1.8 min each on 4 vCPUs (Intel Xeon), summing to 6.1 min.", "r²SCAN single point with Berry-phase polarisation, 4 runs (8 atoms, 500 k-points, spin-polarised): 33 to 75 s each on 16 vCPUs (Intel Xeon), summing to 3.2 min.", "HSE06 single point (8 atoms, 64 k-points, spin-polarised): 49 s on 16 vCPUs (Intel Xeon).", "HSE06 DFPT permittivity and Born charges with their ground state (8 atoms, 64 k-points, further k-points of its own for the field's response, spin-polarised): 5.2 min on 32 vCPUs (Intel Xeon).", "PBEsol+U single point, 2 runs (8 atoms, spin-polarised): 10 s (64 k-points) and 18 s (294 k-points) on 4 vCPUs (AMD EPYC).", "PBEsol+U relaxation (8 atoms, 64 k-points, spin-polarised, 6 steps): 15 s on 4 vCPUs (AMD EPYC).", "PBEsol+U single point with band energies, 2 runs (8 atoms, 294 k-points, spin-polarised): 11 s (bands at 3 k-points) and 20 s (bands at 63 k-points) on 4 vCPUs (AMD EPYC).", "PBEsol+U DFPT Γ-point phonons, permittivity and Born charges with their ground state (8 atoms, 192 k-points, further k-points of its own for the field's response, spin-polarised): 1.7 min on 16 vCPUs (Intel Xeon).", "Together these used 5.4 vCPU-hours."]}}